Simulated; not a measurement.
{"material": "amorphous Si₀.₆Ba₀.₄O₁.₆ on GaN", "family": "amorphous insulators on GaN and silicon carbide", "design": {"channel": "GaN", "host": "Si", "guest": "Ba", "share": 0.4, "nitrogen": 0}, "what": "one cell of amorphous Si₀.₆Ba₀.₄O₁.₆", "formula": "Ba16O64Si24", "method": "Quenched from the melt with the learned potential PET-MAD, which also gave the vibrations, and relaxed with its cell in r²SCAN (our DFT code). The gap with vibrations is from one snapshot, so its difference from the gap at rest is noisy. A gap is at Γ. It passes over one filled level for every 20 anions, and up to as many empty ones that are spread over fewer than ten atoms. The optical permittivity is from r²SCAN in VASP.", "check_against_measurements": {"summary": "Barriers for holes were compared with 18 photoemission values from three groups, mostly of simple oxides on GaN. A change of insulator within one group's values was 0.63 eV off, against 1.03 eV for predicting no change, but among the metal oxides alone it was hardly better than predicting no change. Barriers for electrons failed the same check (1.6 eV off, no better than no change), and oxynitrides, the interface's own dipole and the other properties are unchecked.", "properties": {"barrier for holes": {"bar": "missed, with an error in a change of 0.63 eV, where 0.5 was allowed and predicting no change gives 1.03", "least_change_taken_as_resolved": "0.65 eV"}}, "failed": {"barrier for electrons": "an error in a change of 1.63 eV, against a bar of 0.50 and 1.60 for predicting no change"}}, "known_limit": "Against 12 measured cases on GaN and SiC, ten of this method's conduction edges were within about 0.8 eV, as often high as low. MgO's was about 3 eV too low, and that of an oxide of Al and Ti 1.5 eV too high. So a change in the barrier for electrons between insulators was no better than predicting none.", "caveats": ["By our own rule, a cell is partly crystallised if its cations' strongest Bragg peak is over half a perfect crystal's. Glassy ones have 0.15 to 0.4 of it, and some lie between.", "The hybrid's gaps of these glasses can miss those of real films by about 2 eV either way. Silica's is 9.9 eV against a measured 8.9 (Afanas'ev and Stesmans, 2000), and MgO's barriers on GaN are 2.3 eV for holes and 0.1 for electrons, against a measured 1.2 and 2.8 (Supardan and colleagues, 2019)."], "quench_ps": 13.8, "partly_crystallised": false, "density_g_cm3": 3.585, "optical_permittivity_zz": 2.549, "gap_ev": {"r2scan": 4.416, "hse06": 5.417, "dielectric_dependent_pbe0": 7.476, "dielectric_dependent_pbe0_with_vibrations": 7.114}, "cations": {"Ba": {"anions_around": 6.0, "median_bond_angstrom": 2.745}, "Si": {"anions_around": 4.0, "median_bond_angstrom": 1.632}}, "largest_force_left_ev_angstrom": 0.06, "structure_from_learned_potential": {"lattice_angstrom": [[12.166, 0.0, 0.0], [0.0, 12.166, 0.0], [0.0, 0.0, 12.166]], "sites_fractional": [["O", 0.3337, 0.7304, 0.5566], ["Ba", 0.4968, 0.7888, 0.4203], ["Si", 0.6002, 0.8808, 0.7915], ["O", 0.7377, 0.1993, 0.1222], ["Ba", 0.9564, 0.7884, 0.4492], ["O", 0.1387, 0.6316, 0.4884], ["O", 0.8837, 0.32, 0.4341], ["Ba", 0.7692, 0.4833, 0.7886], ["O", 0.7293, 0.6147, 0.955], ["O", 0.5809, 0.45, 0.2111], ["Si", 0.4453, 0.1171, 0.4307], ["O", 0.131, 0.4627, 0.3365], ["O", 0.8133, 0.7909, 0.1947], ["O", 0.7373, 0.8138, 0.4914], ["Si", 0.1288, 0.5009, 0.4603], ["Si", 0.8564, 0.6448, 0.959], ["O", 0.3761, 0.1362, 0.3195], ["O", 0.2861, 0.313, 0.6807], ["Si", 0.0816, 0.1715, 0.1239], ["O", 0.2894, 0.8139, 0.8081], ["O", 0.9337, 0.5661, 0.8846], ["Ba", 0.2846, 0.9442, 0.6269], ["O", 0.1861, 0.5843, 0.0082], ["Si", 0.8932, 0.8994, 0.1855], ["O", 0.5024, 0.2774, 0.6687], ["O", 0.2719, 0.7305, 0.3496], ["O", 0.3616, 0.1766, 0.529], ["O", 0.655, 0.6404, 0.5932], ["O", 0.382, 0.8569, 0.0136], ["O", 0.992, 0.8735, 0.0966], ["Si", 0.9766, 0.0248, 0.6796], ["Si", 0.2872, 0.4446, 0.6399], ["Si", 0.2999, 0.7779, 0.2272], ["O", 0.9527, 0.158, 0.1659], ["O", 0.949, 0.6436, 0.2942], ["O", 0.1962, 0.8546, 0.1836], ["O", 0.6078, 0.8453, 0.6598], ["Si", 0.6316, 0.5575, 0.2688], ["O", 0.8151, 0.996, 0.129], ["Ba", 0.705, 0.0379, 0.4952], ["Si", 0.5275, 0.4074, 0.677], ["O", 0.786, 0.2772, 0.8273], ["O", 0.6564, 0.523, 0.4016], ["O", 0.4105, 0.5817, 0.9784], ["O", 0.8785, 0.7715, 0.905], ["Si", 0.823, 0.1206, 0.1845], ["Ba", 0.506, 0.3985, 0.0149], ["O", 0.7535, 0.5797, 0.2165], ["Si", 0.6914, 0.528, 0.5275], ["Si", 0.2275, 0.7346, 0.4772], ["Ba", 0.1125, 0.6673, 0.8368], ["O", 0.9462, 0.9362, 0.2989], ["Si", 0.9077, 0.3976, 0.5346], ["Si", 0.3063, 0.5698, 0.0626], ["O", 0.1321, 0.0437, 0.1022], ["Ba", 0.7076, 0.1197, 0.9334], ["O", 0.2401, 0.4427, 0.515], ["O", 0.0867, 0.2423, 0.0135], ["Si", 0.1182, 0.91, 0.0903], ["Si", 0.7056, 0.7663, 0.6069], ["O", 0.1063, 0.0469, 0.6905], ["O", 0.2327, 0.5219, 0.7277], ["O", 0.9112, 0.6369, 0.0822], ["O", 0.5278, 0.9941, 0.805], ["Si", 0.4299, 0.0768, 0.8526], ["Ba", 0.0031, 0.1304, 0.3907], ["O", 0.3723, 0.129, 0.7412], ["O", 0.4634, 0.993, 0.4749], ["Ba", 0.307, 0.3439, 0.3077], ["O", 0.4203, 0.4707, 0.624], ["O", 0.5505, 0.451, 0.7976], ["Si", 0.8581, 0.6627, 0.2046], ["Ba", 0.5464, 0.7372, 0.068], ["Si", 0.2943, 0.8812, 0.9212], ["Ba", 0.3641, 0.0376, 0.143], ["Ba", 0.4214, 0.6496, 0.7667], ["Ba", 0.1198, 0.2193, 0.8162], ["O", 0.1557, 0.8428, 0.5003], ["O", 0.6308, 0.4301, 0.5945], ["O", 0.9395, 0.9178, 0.7588], ["O", 0.315, 0.4495, 0.1219], ["Ba", 0.0632, 0.4694, 0.1389], ["O", 0.1481, 0.2226, 0.2256], ["O", 0.9239, 0.1346, 0.7457], ["Si", 0.8399, 0.8411, 0.7997], ["O", 0.027, 0.4567, 0.5354], ["O", 0.5589, 0.1838, 0.4255], ["O", 0.3212, 0.6696, 0.154], ["O", 0.4064, 0.855, 0.2386], ["Ba", 0.6931, 0.3018, 0.3269], ["O", 0.5577, 0.7811, 0.8591], ["O", 0.3178, 0.0151, 0.8951], ["O", 0.5611, 0.6659, 0.2684], ["O", 0.8042, 0.7569, 0.699], ["Si", 0.3834, 0.2242, 0.6496], ["O", 0.8022, 0.1199, 0.3148], ["O", 0.166, 0.8759, 0.9697], ["Si", 0.8287, 0.228, 0.7116], ["O", 0.7384, 0.1743, 0.6372], ["O", 0.8213, 0.5055, 0.5474], ["O", 0.9285, 0.0099, 0.5586], ["O", 0.7292, 0.9168, 0.8243], ["O", 0.8996, 0.3326, 0.6543], ["O", 0.4817, 0.1575, 0.9412]]}, "structure_after_r2scan": {"lattice_angstrom": [[11.983, 0.31, 0.25], [0.31, 12.451, 0.241], [0.25, 0.241, 12.111]], "sites_fractional": [["O", 0.3378, 0.7215, 0.5633], ["Ba", 0.4992, 0.7726, 0.4149], ["Si", 0.5891, 0.8816, 0.7773], ["O", 0.7387, 0.2259, 0.076], ["Ba", 0.962, 0.7955, 0.4492], ["O", 0.1379, 0.6366, 0.5026], ["O", 0.9107, 0.3495, 0.4173], ["Ba", 0.7889, 0.453, 0.7976], ["O", 0.7207, 0.5896, 0.9663], ["O", 0.635, 0.4467, 0.2349], ["Si", 0.4318, 0.1014, 0.4411], ["O", 0.1432, 0.4804, 0.3458], ["O", 0.7955, 0.8126, 0.1845], ["O", 0.73, 0.7948, 0.4768], ["Si", 0.1461, 0.5105, 0.471], ["Si", 0.8402, 0.6423, 0.9532], ["O", 0.3355, 0.1256, 0.3534], ["O", 0.2984, 0.319, 0.6708], ["Si", 0.0769, 0.1744, 0.1131], ["O", 0.2796, 0.7998, 0.8236], ["O", 0.9281, 0.572, 0.8779], ["Ba", 0.2914, 0.9312, 0.6309], ["O", 0.1905, 0.5529, 0.0398], ["Si", 0.8639, 0.9239, 0.1909], ["O", 0.5194, 0.2753, 0.6568], ["O", 0.275, 0.7212, 0.3574], ["O", 0.3765, 0.1442, 0.5672], ["O", 0.6639, 0.6365, 0.6157], ["O", 0.368, 0.8745, 0.0141], ["O", 0.9794, 0.9019, 0.1173], ["Si", 0.9736, 0.0086, 0.6696], ["Si", 0.3055, 0.4502, 0.6426], ["Si", 0.2937, 0.7719, 0.2323], ["O", 0.9447, 0.1611, 0.153], ["O", 0.9676, 0.6851, 0.2696], ["O", 0.1846, 0.8514, 0.1975], ["O", 0.5998, 0.8407, 0.6486], ["Si", 0.6558, 0.5624, 0.2792], ["O", 0.7901, 0.0224, 0.1279], ["Ba", 0.7058, 0.0185, 0.4569], ["Si", 0.546, 0.3982, 0.6852], ["O", 0.7469, 0.2538, 0.7685], ["O", 0.6631, 0.5461, 0.4187], ["O", 0.4126, 0.5876, 0.9817], ["O", 0.8366, 0.7679, 0.8986], ["Si", 0.8074, 0.1513, 0.1624], ["Ba", 0.5636, 0.4299, 0.0412], ["O", 0.7791, 0.5999, 0.2379], ["Si", 0.706, 0.5346, 0.5407], ["Si", 0.2306, 0.7319, 0.4869], ["Ba", 0.1248, 0.6466, 0.864], ["O", 0.8873, 0.9523, 0.3145], ["Si", 0.9287, 0.4043, 0.5298], ["Si", 0.3173, 0.5612, 0.0788], ["O", 0.1347, 0.0462, 0.1236], ["Ba", 0.6968, 0.1132, 0.9175], ["O", 0.2668, 0.4606, 0.5149], ["O", 0.0891, 0.2183, 0.9888], ["Si", 0.1108, 0.9192, 0.1059], ["Si", 0.7042, 0.762, 0.6014], ["O", 0.1036, 0.0292, 0.6785], ["O", 0.2451, 0.523, 0.7321], ["O", 0.9018, 0.656, 0.0704], ["O", 0.5042, 0.9881, 0.7784], ["Si", 0.4167, 0.0594, 0.8605], ["Ba", 0.9761, 0.1416, 0.3836], ["O", 0.3798, 0.1655, 0.7837], ["O", 0.4668, 0.9759, 0.4656], ["Ba", 0.2971, 0.3322, 0.3032], ["O", 0.4408, 0.4711, 0.6339], ["O", 0.5668, 0.4311, 0.8071], ["Si", 0.8621, 0.6934, 0.1958], ["Ba", 0.5314, 0.7452, 0.0655], ["Si", 0.2776, 0.8818, 0.9226], ["Ba", 0.36, 0.033, 0.1632], ["Ba", 0.4328, 0.6439, 0.7726], ["Ba", 0.1296, 0.1931, 0.7954], ["O", 0.1601, 0.8424, 0.505], ["O", 0.6536, 0.4285, 0.6021], ["O", 0.9364, 0.9117, 0.7631], ["O", 0.3643, 0.4529, 0.1446], ["Ba", 0.034, 0.486, 0.1773], ["O", 0.1308, 0.2409, 0.2073], ["O", 0.9119, 0.1207, 0.7216], ["Si", 0.8287, 0.8421, 0.7882], ["O", 0.0495, 0.4524, 0.5478], ["O", 0.5388, 0.1707, 0.4113], ["O", 0.3153, 0.671, 0.1541], ["O", 0.4016, 0.8435, 0.2366], ["Ba", 0.6793, 0.3113, 0.3961], ["O", 0.557, 0.7847, 0.8554], ["O", 0.2936, 0.006, 0.8649], ["O", 0.5638, 0.6548, 0.2563], ["O", 0.8097, 0.7684, 0.6815], ["Si", 0.3978, 0.2241, 0.6637], ["O", 0.7782, 0.1616, 0.2921], ["O", 0.1502, 0.8838, 0.9818], ["Si", 0.8279, 0.2167, 0.6667], ["O", 0.779, 0.183, 0.554], ["O", 0.8395, 0.5112, 0.552], ["O", 0.927, 0.9864, 0.5516], ["O", 0.7157, 0.9241, 0.7996], ["O", 0.9111, 0.3222, 0.64], ["O", 0.4753, 0.0906, 0.9685]]}, "run_times": ["r²SCAN and HSE06 on the channel's crystal in our DFT code (4 atoms): 11 s on 16 vCPUs (Intel Xeon).", "melt, quench and vibrations of the glass with PET-MAD, 6 runs (104 atoms): 977 to 2,021 s each on 4 vCPUs (AMD EPYC, Intel Xeon).", "r²SCAN relaxation of the glass in our DFT code, 6 runs (104 atoms): 149 to 1,485 s each on 16 vCPUs (AMD EPYC, Intel Xeon).", "levels of the glass in our DFT code, once with HSE06 and twice with dielectric-dependent PBE0, 6 runs (104 atoms): 160 to 282 s each on 16 vCPUs (AMD EPYC).", "melt and quench of the insulator on the channel with PET-MAD, 10 runs (289 atoms): 1,149 to 2,038 s each on 16 vCPUs (AMD EPYC).", "r²SCAN relaxation of the stack in our DFT code, 10 runs (379 atoms): 399 to 602 s each on 16 vCPUs (AMD EPYC)."]}